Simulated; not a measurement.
{"formula": "LaY2Ni2B2N3", "space_group": "I4/mmm", "property": "orbital make-up of the electronic states", "method": {"name": "r²SCAN, with Löwdin's projections of the states", "program": "our DFT code", "known_error": "In our tests on 61 crystals, our DFT code and VASP agreed within 0.05 eV on a centre and 1 point on a share nine times in ten, but another choice of orbitals often changes a share by 10 to 60% of itself, and typically moves a centre by 0.1 eV, or by 0.3 for an early metal's d and 0.7 for a metal's p."}, "notes": ["Our DFT code projects the states on free atoms' orbitals, made orthogonal by Löwdin's method, and our own script averages over energy, so counts and shares are approximate.", "A shell's centre is the mean energy of the middle 80% of its filled states, over all its element's atoms, and its marks are the means around their 10% and 90% points. Its count includes its share of the bonds, so a formally empty shell has one too.", "What a shell has below the lowest energy that is counted, as in the 2s bands of N, O and F, is left out, so its count can be short.", "Energies are from the Fermi level, and states are counted down to −12 eV. A shell may have gaps between its marks, so its centre is a mean and needn't be a level. Weight in a distant band can pull a mark far out, and the centre too.", "Densities of states are of both spins, and are converged to about 5%, except beside narrow peaks and in dips. Those at the Fermi level are averaged over about 0.1 eV, so beside a steep edge they take in its tail.", "The rest of the states lies in shells that aren't named, such as most elements' outer s, or in no orbital, as between the atoms. Most metals' empty p shells aren't projected on, so their neighbours' counts and shares take in part of that weight.", "The d shells of La and Y are wide enough to take in part of the neighbours' states, so their weight in the filled states and at the Fermi level can be too high.", "The f shell of La is empty in the free atom, so its count is mixed in from other states, and its weight in the filled states and at the Fermi level depends much on the projection."], "structure": {"cell": {"a": 3.535, "c": 20.587}, "sites": [["La", "2a", 0, 0, 0], ["Y", "4e", 0, 0, 0.3722], ["Ni", "4d", 0, 0.5, 0.25], ["B", "4e", 0, 0, 0.1925], ["N", "2b", 0, 0, 0.5], ["N", "4e", 0, 0, 0.1222]], "relaxed_in": "r²SCAN", "starting_structure": "a calculated one from the Open Quantum Materials Database"}, "values": {"filled_shells": {"La 5d": {"electrons_per_atom": 1.6, "centre_eV": -3.03, "lower_mark_eV": -6.1, "upper_mark_eV": -1.1}, "La 4f": {"electrons_per_atom": 0.2, "centre_eV": -2.26, "lower_mark_eV": -5.5, "upper_mark_eV": -0.6}, "Y 4d": {"electrons_per_atom": 1.6, "centre_eV": -3.39, "lower_mark_eV": -6.9, "upper_mark_eV": -0.5}, "Ni 3d": {"electrons_per_atom": 8.7, "centre_eV": -2.5, "lower_mark_eV": -4.4, "upper_mark_eV": -1.4}, "B 2p": {"electrons_per_atom": 2.3, "centre_eV": -4.63, "lower_mark_eV": -7.0, "upper_mark_eV": -1.2}, "N 2p": {"electrons_per_atom": 4.0, "centre_eV": -3.8, "lower_mark_eV": -6.3, "upper_mark_eV": -1.5}}, "states_at_the_fermi_level_per_eV_per_atom": 0.3, "mean_states_per_eV_per_atom_in_ranges_from_the_fermi_level": {"−1.5 to 0 eV": 0.34, "−0.3 to 0 eV": 0.36, "0 to 0.3 eV": 0.32, "0 to 1.5 eV": 0.3}, "shares_at_the_fermi_level_percent": {"Ni 3d": 29, "Y 4d": 27, "B 2p": 16, "N 2p": 10, "La 5d": 7, "La 4f": 1, "the rest": 10}, "states_at_the_fermi_level_per_eV_per_atom_of_its_element": {"La 5d": 0.2, "La 4f": 0.038, "Y 4d": 0.4, "Ni 3d": 0.44, "B 2p": 0.23, "N 2p": 0.099}}, "ground_state": {"method": "r²SCAN", "program": "our DFT code", "energy_above_hull_meV_per_atom": 64, "magnetic_order": "none"}, "notes_on_the_results": {"notes": ["Within 1.5 eV of the Fermi level the density of states, per eV and atom and averaged over about 0.1 eV, is highest (0.63) at the lower end of that range. Within 1.5 eV of the Fermi level it is lowest (0.15) at −0.65 eV."]}, "run_times": {"this_property": ["Our DFT code, r²SCAN single point with density of states (10 atoms, 10×10×10 k-mesh, 19×19×19 k-mesh for the density of states): 26 s on 16 vCPUs (AMD EPYC)."]}}